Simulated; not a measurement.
{"guest": "Ir", "face": "CoSi(100)", "about": "Ir in place of Co, from the face inwards. That bears on whether it gathers at the face of a growing film of CoSi, or is buried in it. The face was cut from the crystal with a = 4.42 Å, with Co and Si outermost. In r²SCAN+rVV10 a thinner clean slab has a lower magnetic state, which isn't used.", "method": "Plane-wave PAW DFT in VASP 6.6.1, with its usual datasets at 450 eV. rev-vdW-DF2 made the structures, from the proposals of the learned potential PET-MAD. RPBE, BEEF-vdW and r²SCAN+rVV10 are single points on those, with all lengths scaled to each one's own lattice. The face is an ideal one, in a small cell with no other defect, and energies are electronic unless they say otherwise. The slab is Co40Si40, 9.7 Å thick with its lowest 24 atoms held, in a cell of 0.78 nm² by 23.3 Å. Its k-mesh is 3×3 for structures and 4×4 shifted for energies, which are extrapolated from a Gaussian smearing of 0.2 eV, and have a dipole correction. The slab's runs have no spin, and each state was tested for a magnet from one start in rev-vdW-DF2. Against rev-vdW-DF2's, lengths are +0.9% in RPBE, +0.3% in BEEF-vdW, -0.9% in r²SCAN+rVV10. The guest is counted from solid Ir, and the atom that it replaces from ferromagnetic solid Co, which needn't be in equilibrium with this compound.", "search": "One Co atom was replaced in each of 4 of its planes. At each site, PET-MAD relaxed 32 starts up to 1.5 Å off the site, and DFT the lowest one or two that stayed within 2.4 Å of it and left the other atoms on theirs. Any structure in which whole planes of the film had slid was set aside, even if lower, since these values are for the unfaulted film. The guest may be lower between the atoms, on top of the face, or where a neighbour has filled the site, none of which is sought here, and nor is any barrier.", "known_errors": ["Our check against measurements, mostly quoted ones, had only lone atoms in pure metals, with no halogen and only two on a lattice site. It added the interstitials' zero-point energies. For the deepest H's energy against the enthalpy of solution in the bulk, in 14 cases (H), rev-vdW-DF2 was off by a mean 0.11 eV (24% of their mean size), and by 21% in the changes between them, which met our mark. The first figure is 42% in RPBE, 52% in BEEF-vdW and 23% in r²SCAN+rVV10. For the face's state against the deepest, beside the enthalpy of segregation, in 15 cases (C, S, Si and H), rev-vdW-DF2 was off by a mean 0.29 eV (23% of their mean size), and by 56% in the changes between them, which missed our mark. The first figure is 25% in RPBE, 25% in BEEF-vdW and 30% in r²SCAN+rVV10. Those on a lattice site were off by 0.70 eV (50%) and 0.75 eV (79%), against measurements that we had marked beforehand as weak.", "In random samples, the differences between a case's states and tops moved by a mean 0.01 eV (1% of their mean size) and at most 0.10 eV, in 174 cases, with two more k-points each way in rev-vdW-DF2. Lone atoms' formation energies then moved by a mean 0.01 eV (1% of their mean size) and at most 0.14 eV, in 171 cases. The Bader charges' grid wasn't tested.", "Our DFT code, a second code with its own datasets, differed on the energies between states and tops by a mean 0.02 eV (1% of their mean size) and at most 0.14 eV, in 122 cases, and in r²SCAN+rVV10 by a mean 0.02 eV (1% of their mean size) and at most 0.15 eV, in 122 cases. It didn't repeat the formation energies.", "On lattice sites, a larger slab moved those differences in rev-vdW-DF2 by a mean 0.11 eV (13% of their mean size) and at most 0.53 eV, in 18 cases, and the formation energies by a mean 0.09 eV (5% of their mean size) and at most 0.59 eV, in 20 cases.", "Between the atoms, a larger slab moved those differences in rev-vdW-DF2 by a mean 0.08 eV (4% of their mean size) and at most 0.37 eV, in 9 cases, and the formation energies by a mean 0.05 eV (4% of their mean size) and at most 0.20 eV, in 9 cases.", "With three times the starts, on the same potential, 1 of 119 states and 1 of 15 tops were new or over 0.05 eV lower."], "sites": [{"site_under_the_outermost_atoms_Å": 0.1, "the_guest_lies": "in the site", "formation_energy_eV": {"rev-vdW-DF2": -0.28, "RPBE": -0.43, "BEEF-vdW": -0.41, "r²SCAN+rVV10": -0.61, "range": "0.33 eV, 76% of their mean size", "signs": "agree"}, "energy_over_that_at_4.3_Å_eV": {"rev-vdW-DF2": -0.59, "RPBE": -0.6, "BEEF-vdW": -0.65, "r²SCAN+rVV10": -0.74, "range": "0.15 eV, 23% of their mean size", "signs": "agree"}, "in_rev-vdW-DF2": {"move_off_the_site_Å": 0.15, "height_over_the_clean_face's_outermost_atoms_Å": 0.09, "nearest_neighbours_Å": {"Si": [2.38, 2.4, 2.42, 2.42, 2.44], "Co": [2.74, 2.8, 2.81]}, "bader_charge_e": -1.41, "largest_move_of_a_film_atom_Å": 0.1, "it_and_its_neighbours_Å": "Ir 0.00 0.00 0.09; Si -2.25 -0.06 -0.68; Si 2.27 -0.04 -0.70; Si 0.80 -2.28 0.05; Si 0.80 2.28 0.02; Si 0.00 -0.90 -2.17; Co 0.88 1.30 -2.16; Co -1.41 2.23 -0.87; Co -1.40 -2.25 -0.86"}}, {"site_under_the_outermost_atoms_Å": 0.9, "the_guest_lies": "in the site", "formation_energy_eV": {"rev-vdW-DF2": -0.2, "RPBE": -0.32, "BEEF-vdW": -0.25, "r²SCAN+rVV10": -0.47, "range": "0.27 eV, 87% of their mean size", "signs": "agree"}, "energy_over_that_at_4.3_Å_eV": {"rev-vdW-DF2": -0.52, "RPBE": -0.49, "BEEF-vdW": -0.5, "r²SCAN+rVV10": -0.6, "range": "0.11 eV, 21% of their mean size", "signs": "agree"}, "in_rev-vdW-DF2": {"move_off_the_site_Å": 0.08, "height_over_the_clean_face's_outermost_atoms_Å": -0.78, "nearest_neighbours_Å": {"Si": [2.41, 2.41, 2.42, 2.43, 2.47, 2.49], "Co": [2.73, 2.73, 2.75, 2.76, 2.82]}, "bader_charge_e": -1.46, "largest_move_of_a_film_atom_Å": 0.15, "it_and_its_neighbours_Å": "Ir 0.00 0.00 -0.78; Si 2.26 0.00 0.07; Si -0.02 -0.92 -3.02; Si 1.43 1.36 -2.19; Si -0.87 2.25 -0.53; Si -2.31 0.02 0.07; Si -0.86 -2.33 -0.61; Co -2.17 -0.94 -2.15; Co 1.39 -2.23 -0.04; Co 1.40 2.24 -0.04; Co -0.90 1.27 -3.06; Co 2.28 -0.93 -2.15"}}, {"site_under_the_outermost_atoms_Å": 3.0, "the_guest_lies": "in the site", "formation_energy_eV": {"rev-vdW-DF2": 0.21, "RPBE": 0.09, "BEEF-vdW": 0.15, "r²SCAN+rVV10": 0.01, "range": "0.20 eV, 174% of their mean size", "signs": "too near zero to tell"}, "energy_over_that_at_4.3_Å_eV": {"rev-vdW-DF2": -0.11, "RPBE": -0.09, "BEEF-vdW": -0.09, "r²SCAN+rVV10": -0.12, "range": "0.03 eV, 29% of their mean size", "signs": "agree"}, "in_rev-vdW-DF2": {"move_off_the_site_Å": 0.03, "height_over_the_clean_face's_outermost_atoms_Å": -3.03, "nearest_neighbours_Å": {"Si": [2.39, 2.4, 2.41, 2.42, 2.5, 2.51, 2.67], "Co": [2.7, 2.73, 2.74, 2.75, 2.76, 2.78]}, "bader_charge_e": -1.59, "largest_move_of_a_film_atom_Å": 0.13, "it_and_its_neighbours_Å": "Ir 0.00 0.00 -3.03; Si -1.37 -1.38 -4.42; Si -2.22 0.11 -2.11; Si 0.11 0.91 -5.26; Si 0.93 -2.23 -2.91; Si 0.93 2.32 -2.95; Si 2.34 0.07 -2.11; Si 0.06 0.92 -0.52; Co -1.26 -2.20 -2.11; Co 0.91 -1.28 -0.79; Co -2.21 0.95 -4.34; Co -1.27 2.26 -2.12; Co 0.96 -1.29 -5.26; Co 2.26 0.94 -4.34"}}, {"site_under_the_outermost_atoms_Å": 4.3, "the_guest_lies": "in the site", "formation_energy_eV": {"rev-vdW-DF2": 0.31, "RPBE": 0.18, "BEEF-vdW": 0.24, "r²SCAN+rVV10": 0.13, "range": "0.18 eV, 84% of their mean size", "signs": "agree"}, "in_rev-vdW-DF2": {"move_off_the_site_Å": 0.05, "height_over_the_clean_face's_outermost_atoms_Å": -4.3, "nearest_neighbours_Å": {"Si": [2.4, 2.4, 2.41, 2.42, 2.51, 2.51, 2.52], "Co": [2.74, 2.74, 2.75, 2.76, 2.76, 2.77]}, "bader_charge_e": -1.65, "largest_move_of_a_film_atom_Å": 0.13, "it_and_its_neighbours_Å": "Ir 0.00 0.00 -4.30; Si -2.22 -0.10 -5.22; Si -1.37 1.37 -2.88; Si 0.92 2.22 -4.40; Si 0.11 -0.91 -2.06; Si 0.92 -2.33 -4.36; Si 2.33 -0.06 -5.21; Si 0.06 -0.91 -6.65; Co 0.96 1.31 -2.10; Co -1.28 2.22 -5.25; Co -2.23 -0.95 -3.00; Co -1.28 -2.25 -5.25; Co 2.24 -0.95 -3.01; Co 0.96 1.29 -6.55"}}], "doubts": ["Some of these results are doubtful; see the notes after them."], "notes_on_the_results": {"doubts": ["The clean slab may be a magnet, as its test with spin gave no usable energy."]}, "run_times": ["rev-vdW-DF2 single points on a crystal at several volumes in VASP, 3 runs (1 to 8 atoms): 359 to 525 s each on 16 vCPUs (AMD EPYC).", "RPBE single points on a crystal at several volumes in VASP, 3 runs (1 to 8 atoms): 35 to 93 s each on 16 vCPUs (AMD EPYC).", "BEEF-vdW single points on a crystal at several volumes in VASP, 3 runs (1 to 8 atoms): 226 to 598 s each on 16 vCPUs (AMD EPYC, Intel Xeon).", "r²SCAN+rVV10 single points on a crystal at several volumes in VASP, 3 runs (1 to 8 atoms): 80 to 354 s each on 16 vCPUs (AMD EPYC).", "a search with the learned potential PET-MAD, 5 runs (80 atoms): 51 to 114 s each on 16 vCPUs (AMD EPYC, Intel Xeon).", "rev-vdW-DF2 relaxation of a slab in VASP, with the learned potential PET-MAD choosing the steps, 6 runs (80 atoms): 874 to 1,248 s each on 16 vCPUs (AMD EPYC, Intel Xeon).", "rev-vdW-DF2 single point on a slab in VASP, with Bader's charges by critic2, 5 runs (80 atoms): 677 to 804 s each on 16 vCPUs (AMD EPYC, Intel Xeon).", "RPBE, BEEF-vdW and r²SCAN+rVV10 single points on a slab in VASP, 5 runs (80 atoms): 1,951 to 5,407 s each on 16 vCPUs (AMD EPYC, Intel Xeon).", "rev-vdW-DF2 test for spin in VASP, 5 runs (80 atoms): 2,783 to 12,418 s each on 16 vCPUs (AMD EPYC, Intel Xeon)."]}